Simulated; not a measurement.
{"formula": "CrFeB", "space_group": "Fmmm", "property": "electric field gradients and quadrupole couplings", "method": {"name": "r²SCAN", "program": "dft", "known_error": "In our tests on 74 crystals, none a known magnet or with a U, 83 quadrupole couplings lay typically 10% from the measured ones, but small ones can be far off, and in four salts with nearly degenerate d orbitals Fe's Mössbauer splittings were mostly 1.6 to 3 times too large."}, "notes": ["The gradients are for atoms at rest. Vzz is the tensor's principal value of largest size. A coupling is the size of eQVzz/h, for the isotope's tabulated quadrupole moment Q (Stone, IAEA, INDC(NDS)-0833, 2021).", "The remaining notes are on the crystal's structure and ground state.", "r²SCAN puts the magnetic metals Cr, Fe and Co too low in energy beside many of their compounds, so one that has been made can seem unstable, most of all where that element is among its competing phases.", "r²SCAN can give a metal moments that are too large, or that the real one lacks, and can choose the wrong order."], "caution": "Some of these results are doubtful; see the notes after them.", "structure": {"cell": {"a": 4.192, "b": 7.218, "c": 7.336}, "sites": [["Cr", "8h", 0, 0.1676, 0], ["Fe", "8i", 0, 0, 0.3305], ["B", "8f", 0.25, 0.25, 0.25]], "relaxed_in": "r²SCAN", "starting_structure": "a calculated one from the Open Quantum Materials Database"}, "values": {"sites": {"Cr": {"Vzz_1e21_V_per_m2": 2.77, "asymmetry": 0.15, "isotope": "53Cr", "quadrupole_coupling_size_MHz": 10.0, "highest_NQR_line_MHz": 5.04}, "Fe": {"Vzz_1e21_V_per_m2": 1.48, "asymmetry": 0.31}, "B": {"Vzz_1e21_V_per_m2": 1.11, "asymmetry": 0.44, "Vzz_axis": "along a (towards a neighbouring B)", "isotope": "11B", "quadrupole_coupling_size_MHz": 1.09, "highest_NQR_line_MHz": 0.565}}}, "ground_state": {"method": "r²SCAN", "program": "dft", "energy_above_hull_meV_per_atom": 118, "magnetic_order": "antiferromagnetic", "kind_of_order_is_decided_in_this_method": false}, "notes_on_the_results": {"notes": ["By Löwdin's projections, B's p orbital along the axis of Vzz holds 0.77 electrons, and the two across it 1.02 each on average. These counts move charge from anions to cations, so they compare only between sites with like neighbours, and to about 0.03 electron. In our tests such counts followed large changes of a gradient, but not always those of about 10%.", "At Cr and Fe, a coarser mesh of k-points may change the gradient by up to a quarter, or by 0.04 × 10²¹ V/m² where it is small.", "The gradients are those of the magnetic state, whose order, uneven filling of the orbitals or slight distortion can give a site a gradient or an asymmetry that the structure's symmetry forbids. Where it makes a site's atoms differ, the largest is given. Vzz runs from +1.01 to +1.11 at B. An NQR line leaves out the hyperfine field of that order, which would split it.", "The remaining notes are on the crystal's structure and ground state.", "The magnetic order is undecided, since the lowest states are too close to rank with confidence."]}, "run_times": {"this_property": ["r²SCAN single point with electric field gradients, 2 runs (24 atoms, spin-polarised): 46 s (432 k-points) and 2.2 min (810 k-points) on 16 vCPUs.", "r²SCAN single point (24 atoms, 432 k-points, spin-polarised): 49 s on 16 vCPUs (AMD EPYC).", "Together these used 61 vCPU-minutes."]}}